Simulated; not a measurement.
{"formula": "Mg3Ga2S6", "space_group": "R3", "property": "large polarons", "method": {"name": "r²SCAN, by Fröhlich's model and Feynman's solution of it, from the band masses, the Born charges and the vibrations at Γ", "program": "dft", "known_error": "In our tests on six simple semiconductors and halides, the electrons' coupling lay within 20% of the value that follows from measurements in five (listed by Devreese, arXiv:cond-mat/0004497) and was half of it in CuCl (whose measured phonon we took from memory), and holes, edges of d or f bands and compounds of Pb, Bi or Po weren't tested."}, "notes": ["Masses are in electron masses, at the polar phonons' energy from each band edge, and α is the Fröhlich coupling. The model leaves out short-range forces, which can trap a carrier whatever its α.", "Here k is in the reciprocal vectors of the cell that is given.", "The remaining notes are on the crystal's structure and ground state.", "The gap in r²SCAN is typically 20 to 30% too narrow, by our tests."], "values": {"electron_frohlich_coupling": 1.08, "electron_polaron_binding_meV": 46, "electron_polaron_mass_m_e": 0.47, "hole_frohlich_coupling": 2.87, "hole_polaron_binding_meV": 124, "hole_polaron_mass_m_e": 4.6, "mean_longitudinal_polar_phonon_meV": 41}, "structure": {"cell": {"a": 6.847, "c": 18.776}, "sites": [["Mg", "9b", 0.0048, 0.3163, 0], ["Ga", "3a", 0, 0, 0.1697], ["Ga", "3a", 0, 0, 0.5062], ["S", "3a", 0, 0, 0.2916], ["S", "3a", 0, 0, 0.6289], ["S", "3a", 0, 0, 0.9505], ["S", "9b", 0.0366, 0.3352, 0.1314]], "relaxed_in": "r²SCAN", "starting_structure": "a calculated one, made by putting other elements into a structure from the Materials Project or the Crystallography Open Database and relaxing it with the learned potential PET-OMat"}, "ground_state": {"method": "r²SCAN", "program": "dft", "energy_above_hull_meV_per_atom": 54, "magnetic_order": "none"}, "notes_on_the_results": {"notes": ["ε∞ is 4.38 and ε₀ is 7.49, and 1/ε∞ − 1/ε₀, as a mean over directions, is 0.0949. The longitudinal polar modes that screen most lie between 18 and 55 meV. One mean stands for them only roughly.", "Electrons, at Γ: the conductivity mass is 0.39, and α uses ⟨√m⟩² = 0.38. Summed over the polar modes, α is 1.08, and with a mean phonon of 41 meV the length √(ħ/2mω) is 15.6 Å. The polaron is bound by 45.6 meV, and its mass is 0.47.", "Holes, at a point near k = (0.16, 0.06, 0): the conductivity mass is 2.1, and α uses ⟨√m⟩² = 2.7. Summed over the polar modes, α is 2.87, and with a mean phonon of 42 meV the length √(ħ/2mω) is 5.8 Å. The polaron is bound by 124 meV, and its mass is 4.6. With the band's anisotropy, the coupling adds to the polaron's mass, to first order, as α = 3.84 would in a round band. By direction and band, the masses run from about 0.90 to 7.5 or more, so one mass stands for them only roughly. So heavy a carrier, with so short a length, may really be a small polaron, which this model doesn't describe.", "Each band within 0.12 eV of an edge is calculated out to 0.4 Å⁻¹ from it, and interpolated smoothly between the calculated directions. The conductivity mass is from the carriers' mean squared speed in those bands, by Boltzmann's weights. Their kT is set to two fifths of the phonons' energy, so that a parabolic band's current would be carried at that energy.", "For the coupling and the range of masses, a band is taken as a parabola in each direction, which understates α and the polaron's mass where it flattens further out. Where it doesn't reach the phonons' energy, the parabola is fitted where it comes nearest to that, and is rough. In the coupling, a split-off band counts by its Boltzmann factor at 300 K, or is left out if it's over 0.04 eV away and flat in some direction. A polaron's mass is the conductivity mass times the factor that Feynman's whole solution gives for the ellipsoid that best fits its band."]}, "run_times": {"this_property": ["r²SCAN DFPT Γ-point phonons, permittivity and Born charges with their ground state (11 atoms, 4×4×4 k-mesh, further k-points of its own for the field's response): 37 s on 16 vCPUs (Intel Xeon).", "r²SCAN single point with band energies, 2 runs (11 atoms, 50 k-points): 9 s (bands at 77 k-points) and 34 s (bands at 393 k-points) on 16 vCPUs (Intel Xeon).", "r²SCAN single point with band energies (11 atoms, 50 k-points, bands at 1 k-point): 25 s on 4 vCPUs (Intel Xeon).", "Together these used 23 vCPU-minutes."]}}